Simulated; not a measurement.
{"formula": "NaErSe2", "space_group": "R-3m", "property": "shifts of the vibrations at Γ with pressure", "method": {"name": "harmonic modes at Γ, from force constants by perturbation theory in r²SCAN, in cells with 2% less and more volume, with the shape and atoms relaxed", "program": "Our DFT code, with our own scripts for the modes and their slopes", "known_error": "In our tests on 14 insulators without moments, half of 62 measured slopes, all under 10 cm⁻¹ per GPa, were met within 0.4, and nine in ten within 1.1."}, "notes": ["A Grüneisen parameter is −d ln ν/d ln V, and a slope is that times the frequency over the bulk modulus, both at zero pressure and 0 K.", "In our tests, two codes' Grüneisen parameters differed by up to 0.15 for lines above 170 cm⁻¹, and mostly by up to 0.4 for those from 90 to 150, and none under 90 was compared. For a line near 90 cm⁻¹ that pressure softens fast, they were −5.9 and −4.4.", "Polar modes are taken at their transverse frequencies.", "Our tests of these vibrations against measurement had no crystal with a partly filled 4f shell in the core.", "The remaining notes are on the crystal's structure and ground state.", "Er is calculated as trivalent, with its 4f electrons held in the core, so their moment and levels are left out. Its PAW file is pslibrary's, regenerated with an added f projector that was set by agreement with VASP.", "The gap in r²SCAN is usually too narrow, but the 4f levels that are left out, above all Pr's and Tb's, can really lie inside a wide gap, and make the real one narrower still."], "structure": {"cell": {"a": 4.087, "c": 20.746}, "sites": [["Na", "3a", 0, 0, 0], ["Er", "3b", 0, 0, 0.5], ["Se", "6c", 0, 0, 0.2429]], "relaxed_in": "r²SCAN", "starting_structure": "a calculated one from the Materials Project"}, "values": {"highest_mode_slope_cm-1_per_GPa": 4.2, "highest_mode_gruneisen_parameter": 0.93, "least_gruneisen_parameter_of_modes_from_50_cm-1": 0.88, "modes": [{"frequency_cm-1": 109, "symmetry": "Eu", "allowed_in": "infrared", "gruneisen_parameter": 1.9, "slope_cm-1_per_GPa": 4.9, "kinetic_energy_and_motion": "Na 42%, Er 41%, Se 17%"}, {"frequency_cm-1": 132, "symmetry": "Eg", "allowed_in": "Raman", "gruneisen_parameter": 1.2, "slope_cm-1_per_GPa": 3.6, "kinetic_energy_and_motion": "Se 100%"}, {"frequency_cm-1": 141, "symmetry": "Eu", "allowed_in": "infrared", "gruneisen_parameter": 2.9, "slope_cm-1_per_GPa": 9.4, "kinetic_energy_and_motion": "Na 52%, Se 38%; stretches Na–Se"}, {"frequency_cm-1": 158, "symmetry": "A2u", "allowed_in": "infrared", "gruneisen_parameter": 2.7, "slope_cm-1_per_GPa": 9.9, "kinetic_energy_and_motion": "Na 54%, Se 36%; stretches Na–Se"}, {"frequency_cm-1": 170, "symmetry": "A1g", "allowed_in": "Raman", "gruneisen_parameter": 0.88, "slope_cm-1_per_GPa": 3.5, "kinetic_energy_and_motion": "Se 100%"}, {"frequency_cm-1": 190, "symmetry": "A2u", "allowed_in": "infrared", "gruneisen_parameter": 0.93, "slope_cm-1_per_GPa": 4.2, "kinetic_energy_and_motion": "Er 42%, Na 39%, Se 18%"}], "bulk_modulus_GPa": 43, "percent_change_of_axes_for_1_percent_of_volume": {"a": 0.26, "c": 0.49}}, "ground_state": {"method": "r²SCAN", "program": "our DFT code", "energy_above_hull_meV_per_atom": 0, "magnetic_order_without_4f_moments": "none"}, "notes_on_the_results": {"notes": ["A separate calculation of its harmonic spectrum, by frozen waves, found no imaginary mode at its own wavevectors."]}, "run_times": {"this_property": ["Our DFT code, r²SCAN relaxation in a fixed cell, 5 runs (4 atoms, 400 k-points): from 10 s (1 step) to 18 s (2 steps) on 4 vCPUs (AMD EPYC), summing to 69 s.", "Our DFT code, r²SCAN DFPT Γ-point phonons with their ground state, 3 runs (4 atoms, 108 k-points): 80 to 81 s each on 4 vCPUs (Intel Xeon), summing to 4.0 min.", "Together these used 21 vCPU-minutes."]}}